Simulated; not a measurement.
{"formula": "Na2V3O7", "space_group": "P-3", "property": "refractive index and optical absorption", "method": {"name": "r²SCAN+U by independent particles, moved to HSE06's gap, without excitons, local fields, phonons or spin–orbit coupling", "program": "dft", "known_error": "We have no test on magnets, and in our tests on 54 other crystals with direct gaps over 1.2 eV, it missed the refractive index measured below the gap by 3% on average."}, "notes": ["In a magnet one shift for all transitions is crude, and those within an ion's own shell, which colour many such crystals, are missing.", "The onsets share the error of HSE06's gap. In our tests on seven magnetic oxides of Ti or V, HSE06's gap was 0.9 to 2.2 eV wider than the measured one.", "The remaining notes are on the crystal's structure and ground state.", "r²SCAN+U can choose the wrong magnetic order, or give one to a crystal that really has none.", "A U can give moments to a compound with one d electron that really has none, as it does the metal SrVO₃, and VO₂, whose ions really pair."], "caution": "The crystal's structure or ground state is in some doubt; see the notes after the results.", "values": {"refractive_index_at_long_wavelengths": 1.87, "electronic_permittivity": 3.49, "refractive_index_at_589_nm": 1.91, "refractive_index_at_589_nm_by_polarisation": {"across c": 1.94, "along c": 1.86}, "birefringence_at_long_wavelengths": 0.083, "birefringence_at_589_nm": 0.084, "abbe_number": 26, "onset_of_direct_absorption_at_1_per_μm_eV": 3.82, "onset_above_band_gap_eV": 0.1, "onset_of_direct_absorption_at_10_per_μm_eV": 4.45, "direct_absorption_at_589_nm_per_μm": 0, "efficiency_of_an_ideal_solar_cell_0.5_μm_thick_by_direct_absorption_percent": 0.2}, "structure": {"cell": {"a": 10.878, "c": 9.516}, "sites": [["Na", "1a", 0, 0, 0], ["Na", "1b", 0, 0, 0.5], ["Na", "2d", "1/3", "2/3", 0.0702], ["Na", "2d", "1/3", "2/3", 0.427], ["Na", "6g", 0.0301, 0.507, 0.748], ["V", "6g", 0.1075, 0.7893, 0.9016], ["V", "6g", 0.1331, 0.3173, 0.5997], ["V", "6g", 0.1466, 0.83, 0.2506], ["O", "6g", 0.0249, 0.7257, 0.7109], ["O", "6g", 0.0545, 0.2966, 0.7895], ["O", "6g", 0.0617, 0.8251, 0.4318], ["O", "6g", 0.0825, 0.2482, 0.0674], ["O", "6g", 0.1463, 0.6658, 0.9388], ["O", "6g", 0.1688, 0.4783, 0.5631], ["O", "6g", 0.2091, 0.7213, 0.2528]], "relaxed_in": "r²SCAN+U (U = 1 eV on V)", "starting_structure": "a calculated one from the Materials Project"}, "ground_state": {"method": "r²SCAN+U", "program": "dft", "energy_above_hull_meV_per_atom": 13, "magnetic_order": "ferromagnetic", "kind_of_order_is_decided_in_this_method": false}, "notes_on_the_results": {"notes": ["Every transition is moved up by 1.64 eV, which makes the least direct gap 3.72 eV, as in HSE06. That is also its band gap, to within 0.02 eV.", "The transition across r²SCAN+U's least direct gap, at Γ, is forbidden or nearly so: its Kane energy 2|p|²/m is under 0.01 eV. The first transition at that point whose mean Kane energy is 1 eV or more lies 2.59 eV higher.", "The polarisations' onsets lie close together: their spread, from where one reaches 1 per μm to where all do, is 0.01 eV.", "Up to 11 eV, the mean ε₂, smoothed by 0.1 eV, has peaks of 1.2 at 4.6 eV and 5.3 at 8.1 eV.", "The remaining notes are on the crystal's structure and ground state.", "The magnetic order is undecided, since the lowest states are too close to rank with confidence."]}, "run_times": {"this_property": ["HSE06 single point with band energies (72 atoms, 9 k-points, bands at 1 k-point, spin-polarised): 2.3 min on 32 vCPUs (Intel Xeon).", "r²SCAN+U single point with independent-particle optics (72 atoms, 4×4×4 k-mesh, 606 bands, k·p interpolation between the k-points, spin-polarised): 8.7 min on 16 vCPUs (Intel Xeon).", "r²SCAN+U single point with independent-particle optics (72 atoms, 4×4×4 k-mesh, 1 k-point for the optics, 190 empty bands, spin-polarised): 5.7 min on 16 vCPUs (Intel Xeon).", "Together these used 5.0 vCPU-hours."]}}